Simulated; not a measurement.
{"formula": "Mg2TiNbN4", "space_group": "P2/m", "property": "electric field gradients and quadrupole couplings", "method": {"name": "r²SCAN", "program": "dft", "known_error": "In our tests on 74 crystals, 83 quadrupole couplings of various elements lay typically 10% from the measured ones, and within 25% four times in five, though small ones can be far off."}, "notes": ["The gradients are for atoms at rest. Vzz is the tensor's principal value of largest size. A coupling is the size of eQVzz/h, for the isotope's tabulated quadrupole moment Q (Stone, IAEA, INDC(NDS)-0833, 2021). A site's number counts its element's sites in the structure's order."], "caution": "Some of these results are doubtful; see the notes after them.", "values": {"sites": {"Mg1": {"Vzz_1e21_V_per_m2": 0.12, "asymmetry": 0.25, "isotope": "25Mg", "quadrupole_coupling_size_MHz": 0.594, "highest_NQR_line_MHz": 0.176}, "Mg2": {"Vzz_1e21_V_per_m2": 0.11, "asymmetry": 0.45, "isotope": "25Mg", "quadrupole_coupling_size_MHz": 0.533, "highest_NQR_line_MHz": 0.154}, "Ti": {"Vzz_1e21_V_per_m2": -1.27, "asymmetry": 0.39, "isotope": "49Ti", "quadrupole_coupling_size_MHz": 7.61, "highest_NQR_line_MHz": 1.6}, "Nb": {"Vzz_1e21_V_per_m2": 2.14, "asymmetry": 0.83, "Vzz_axis": "along b", "isotope": "93Nb", "quadrupole_coupling_size_MHz": 16.6, "highest_NQR_line_MHz": 2.6}, "N1": {"Vzz_1e21_V_per_m2": -0.77, "asymmetry": 0.28, "isotope": "14N", "quadrupole_coupling_size_MHz": 0.38, "highest_NQR_line_MHz": 0.312}, "N2": {"Vzz_1e21_V_per_m2": 0.56, "asymmetry": 0.73, "isotope": "14N", "quadrupole_coupling_size_MHz": 0.277, "highest_NQR_line_MHz": 0.259}}}, "structure": {"cell": {"a": 5.261, "b": 3.037, "c": 5.356, "beta": 108.95}, "sites": [["Mg", "1a", 0, 0, 0], ["Mg", "1e", 0.5, 0.5, 0], ["Ti", "1f", 0, 0.5, 0.5], ["Nb", "1g", 0.5, 0, 0.5], ["N", "2m", 0.2432, 0, 0.7341], ["N", "2n", 0.2505, 0.5, 0.2602]], "relaxed_in": "r²SCAN", "starting_structure": "a calculated one from the Alexandria database"}, "ground_state": {"method": "r²SCAN", "program": "dft", "energy_above_hull_meV_per_atom": 42, "magnetic_order": "none"}, "notes_on_the_results": {"notes": ["By Löwdin's projections, Nb's d orbitals hold 3.65 electrons, and dxy + dx²−y² − (dxz + dyz)/2 − dz² is +0.02, with z along the axis of Vzz. These counts move charge from anions to cations, so they compare only between sites with like neighbours, and to about 0.03 electron. A positive imbalance makes Vzz more positive, but uneven p orbitals, which aren't counted, often outweigh it.", "At Mg1, Mg2, Ti, N1 and N2, a coarser mesh of k-points may change the gradient by up to a quarter, or by 0.04 × 10²¹ V/m² where it is small.", "Where the asymmetry is near 1, Vzz's sign and axis say little."]}, "run_times": {"this_property": ["r²SCAN single point with electric field gradients, 2 runs (8 atoms): 13 s (2,448 k-points) and 21 s (4,620 k-points) on 16 vCPUs (AMD EPYC).", "r²SCAN single point (8 atoms, 1,008 k-points): 5 s on 16 vCPUs (AMD EPYC).", "Together these used 10 vCPU-minutes."]}}